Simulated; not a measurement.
{"formula": "In4AtBr3", "space_group": "Cmmm", "property": "refractive index and optical absorption", "method": {"name": "r²SCAN+rVV10 by independent particles, moved to HSE06's gap, without excitons, local fields, phonons or spin–orbit coupling", "program": "dft", "known_error": "In our tests on 54 crystals with direct gaps over 1.2 eV, it missed the refractive index measured below the gap by 3% on average, while Abbe numbers were about a quarter too high, and absorption near the edge was often only half the measured."}, "notes": ["If p, d or f levels of At form a band edge, spin–orbit coupling mixes them, which can brighten a weak or forbidden transition, though not one that parity forbids, and can shrink the spread between polarisations.", "The onsets share the error of HSE06's gap. We have no test against measurement on compounds of Po or At, and in our tests on 56 of Tl, Pb or Bi, HSE06 without spin–orbit coupling missed the measured gap by 0.5 eV on average, and was usually too wide.", "The remaining notes are on the crystal's structure and ground state.", "Nearly all the compounds of At from which the hull is built are copies of like elements' compounds, so a missing competing phase is likelier than usual.", "Spin–orbit coupling, left out unless a result names it, is strong in At. In our r²SCAN tests it raised four astatides' formation energies by 0.2 eV per At atom, lowered KAtF₄'s by as much, and narrowed the astatides' gaps by up to 0.9 eV.", "With spin–orbit coupling a gap in r²SCAN+rVV10 is usually too narrow, so it needn't be nearer the real one than the gap without."], "caution": "Some of these results are doubtful; see the notes after them.", "values": {"refractive_index_at_long_wavelengths": 2.64, "electronic_permittivity": 6.99, "refractive_index_at_589_nm": 3.01, "refractive_index_at_589_nm_by_polarisation": {"along a": 2.99, "along b": 3.0, "along c": 3.03}, "birefringence_at_long_wavelengths": 0.017, "birefringence_at_589_nm": 0.036, "abbe_number": null, "onset_of_direct_absorption_at_1_per_μm_eV": 1.44, "onset_above_band_gap_eV": 0.19, "onset_of_direct_absorption_at_10_per_μm_eV": 2.41, "direct_absorption_at_589_nm_per_μm": 6.2, "efficiency_of_an_ideal_solar_cell_0.5_μm_thick_by_direct_absorption_percent": 28.1}, "structure": {"cell": {"a": 9.301, "b": 13.334, "c": 4.769}, "sites": [["In", "4g", 0.2338, 0, 0], ["In", "4j", 0, 0.2425, 0.5], ["At", "2c", 0.5, 0, 0.5], ["Br", "2d", 0, 0, 0.5], ["Br", "4e", 0.25, 0.25, 0]], "relaxed_in": "r²SCAN+rVV10", "starting_structure": "a guess, made by putting other elements into another crystal's structure, with its cell estimated from like compounds, by learned potentials and a fit to DFT's volumes"}, "ground_state": {"method": "r²SCAN+rVV10", "program": "dft", "energy_above_hull_meV_per_atom": 79, "magnetic_order": "none"}, "notes_on_the_results": {"notes": ["Every transition is moved up by 0.36 eV, which makes the least direct gap 1.26 eV, as in HSE06. That is also its band gap.", "The transition across r²SCAN+rVV10's least direct gap, at Γ, is weak: its Kane energy 2|p|²/m is 0.24 eV, as a mean over polarisations (0.00 along a, 0.71 along b and 0.00 along c). The first transition at that point whose mean Kane energy is 1 eV or more lies 0.09 eV higher.", "Some polarisation reaches 1 per μm at 1.39 eV, and at 1.47 eV all of them do, a spread of 0.08 eV. By axis, it is first reached at 1.39 eV along a, 1.47 eV along b and 1.47 eV along c.", "Up to 8 eV, the mean ε₂, smoothed by 0.1 eV, has a peak of 12 at 4.2 eV.", "Light of 589 nm lies above the direct gap, so the index there is the real part of a complex one, which we haven't tested and which can change fast with the wavelength. The mean index rises by 0.1778 from 656 to 486 nm, for an Abbe number of 11.3, which doesn't count, since the crystal absorbs at or near those wavelengths.", "Sunlight (AM1.5G) offers 37.2 mA/cm² above the band gap of 1.26 eV, of which a film 500 nm thick on a mirror, with no reflection at its front, absorbs 31.9. With only the radiative loss of a perfect absorber with that gap, a film's efficiency would be 28.1%.", "Spin–orbit coupling, which is left out, narrows the least direct gap by 0.21 eV, and may move the onsets by as much. The absorption at 589 nm could then be much stronger.", "The remaining notes are on the crystal's structure and ground state.", "At its size, the gap in r²SCAN+rVV10 is typically 20 to 40% too narrow, by our tests, and can be under half the real one."]}, "run_times": {"this_property": ["HSE06 single point (8 atoms, 54 k-points): 26 s on 16 vCPUs (Intel Xeon).", "r²SCAN+rVV10 single point with independent-particle optics, 2 runs (8 atoms, 120 k-points): 63 s (1 k-point for the optics, 15 empty bands) and 13 min (51 empty bands, k·p interpolation between the k-points) on 4 vCPUs (Intel Xeon).", "Together these used 63 vCPU-minutes."]}}